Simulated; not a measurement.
{"formula": "Na2TmReN4", "space_group": "Pmn2_1", "property": "refractive index and optical absorption", "method": {"name": "r²SCAN by independent particles, moved to HSE06's gap, without excitons, local fields, phonons or spin–orbit coupling", "program": "our DFT code", "known_error": "We have no test with 4f electrons held in the core, and in our tests on 54 other crystals with direct gaps over 1.2 eV, it missed the refractive index measured below the gap by 3% on average."}, "notes": ["If p, d or f levels of Re form a band edge, spin–orbit coupling mixes them, which can brighten a weak or forbidden transition, though not one that parity forbids. The 4f electrons of Tm are held in the core, so every transition from or to them is missing, and the real crystal can absorb light below these onsets.", "The onsets share the error of HSE06's gap. In our tests on six semiconductors with 4f electrons in the core, HSE06's gap was narrower than the measured one, mostly an edge of absorption, by 0.35 eV on average and by up to 0.6.", "Coordinates of k are in the reciprocal axes of the conventional cell.", "The remaining notes are on the crystal's structure and ground state.", "Tm is calculated as trivalent, with its 4f electrons held in the core, so their moment and levels are left out. Its PAW file is pslibrary's, regenerated with an added f projector that was set by agreement with VASP.", "Tm's empty 4f level may really lie below the conduction band, and narrow the gap.", "The gap in r²SCAN is usually too narrow, unless a real 4f level lies inside it.", "The ground state's values with spin–orbit coupling are our DFT code's without it, plus the changes that VASP finds in r²SCAN, since our DFT code can't add it with our PAW files that hold 4f electrons in the core."], "caution": "Some of these results are doubtful; see the notes after them.", "structure": {"cell": {"a": 6.882, "b": 6.66, "c": 5.494}, "sites": [["Na", "4b", 0.2457, 0.1535, 0], ["Tm", "2a", 0, 0.3612, 0.491], ["Re", "2a", 0, 0.6679, 0.9755], ["N", "2a", 0, 0.4111, 0.0888], ["N", "2a", 0, 0.6554, 0.6497], ["N", "4b", 0.2218, 0.7991, 0.0647]], "relaxed_in": "r²SCAN", "starting_structure": "a calculated one from the Alexandria database"}, "values": {"refractive_index_at_long_wavelengths": 2.23, "electronic_permittivity": 4.98, "refractive_index_at_589_nm": 2.35, "refractive_index_at_589_nm_by_polarisation": {"along a": 2.44, "along b": 2.25, "along c": 2.35}, "birefringence_at_long_wavelengths": 0.151, "birefringence_at_589_nm": 0.186, "abbe_number": 14, "onset_of_direct_absorption_at_1_per_μm_eV": 3.74, "onset_above_band_gap_eV": 0.05, "onset_of_direct_absorption_at_10_per_μm_eV": 3.9, "direct_absorption_at_589_nm_per_μm": 0, "efficiency_of_an_ideal_solar_cell_0.5_μm_thick_by_direct_absorption_percent": 0.4}, "ground_state": {"method": "r²SCAN", "program": "our DFT code", "energy_above_hull_meV_per_atom": 28, "magnetic_order_without_4f_moments": "none"}, "notes_on_the_results": {"notes": ["Every transition is moved up by 0.73 eV, which makes the least direct gap 3.74 eV, as in HSE06. The band gap in HSE06 is 3.69 eV, and without phonons nothing is absorbed between the two.", "The transition across r²SCAN's least direct gap, at a point near k = (0.5, 0.14, 0.41), is weak: its Kane energy 2|p|²/m is 0.25 eV, as a mean over polarisations (0.26 along a, 0.33 along b and 0.16 along c). That is summed over the 2 transitions within about 0.03 eV of the lowest. The first transition at that point whose mean Kane energy is 1 eV or more lies 0.31 eV higher.", "The polarisations' onsets lie close together: their spread, from where one reaches 1 per μm to where all do, is 0.03 eV.", "Up to 11 eV, the mean ε₂, smoothed by 0.1 eV, has peaks of 6.6 at 4.5 eV, 6.7 at 5.5 eV, 5.6 at 6.8 eV and 6.8 at 8.1 eV.", "Spin–orbit coupling, which is left out, narrows the least direct gap by an estimated 0.07 eV, and may move the onsets by as much."]}, "run_times": {"this_property": ["Our DFT code, HSE06 single point with band energies (16 atoms, 54 k-points, bands at 12 k-points): 4.0 min on 16 vCPUs (Intel Xeon).", "Our DFT code, r²SCAN single point with independent-particle optics (16 atoms, 72 k-points, 36-point k-mesh for the optics, 137 bands, k·p interpolation between the k-points): 40 s on 4 vCPUs (AMD EPYC).", "Our DFT code, r²SCAN single point with independent-particle optics (16 atoms, 72 k-points, 1 k-point for the optics, 47 empty bands): 19 s on 4 vCPUs (AMD EPYC).", "Together these used 69 vCPU-minutes."]}}